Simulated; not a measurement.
{"material": "perovskite SrTiO₃ with 1 Ba for Sr in 4 formula units, as a (001) film clamped to the lattice of SrVO₃", "wanted": "its permittivity, soft modes and gap, as a capacitor's dielectric", "series": ["perovskite SrTiO₃ with n times 1 Ba for Sr, with its cations in a quasi-random order, as a (001) film clamped to the lattice of SrVO₃: the share changes", "perovskite SrTiO₃ with 1 Ba for Sr in 4 formula units, as a (001) film clamped to the lattice of an electrode: the electrode changes", "perovskite SrTiO₃ with n times 1 Ba for Sr, in the lowest arrangement found, as a (001) film clamped to the lattice of SrVO₃: the share changes"], "method": "Plane-wave PAW DFT in VASP 6.6.1 (a patched build, r10), at 0 K and without spin, in a neutral periodic cell, Sr₃BaTi₄O₁₂. It has a cutoff of 600 eV, mostly the GW potentials, a correction for Pulay stress, and 16 k-points, moved a quarter of a step off Γ. The learned potential PET-MAD searched for distortions from 33 shaken starts, and PBEsol relaxed its lowest 2 minima and went on from the lowest. Each functional relaxed the atoms and the lattice itself, and went on downhill wherever a vibration at Γ was unstable, alone or with a strain, whose stiffness was taken from the learned potential. So only distortions with this cell's period were tried. The film is a bulk cell with no surfaces, which can stretch and shear out of its plane. Its strain is counted from the stress-free cell's lattice in the same functional, made cubic at its own volume, and is positive in tension. The electrode gives only its lattice, which is relaxed in that functional without spin. The misfit is between the two crystals' lattices, each averaged to its ideal phase's symmetry. Force constants are by central differences: along all 57 directions in PBEsol, and along the soft and polar ones (12 in r²SCAN+rVV10 and 13 in the LDA) in the others, with PBEsol's between the rest. Optical permittivities and Born charges are by perturbation theory, which VASP doesn't have for meta-GGAs. So each permittivity that is labelled r²SCAN+rVV10 has that functional's structure and forces, but PBEsol's optical part and Born charges on that structure. For fields of 1 MV/cm, the atoms are relaxed at fixed strain under the field's forces on their zero-field Born charges, with the symmetry that the field leaves. Gaps are on a finer mesh through Γ. A hybrid's is for the r²SCAN+rVV10 structure, as PBEsol's gap there plus the hybrid's change from it on a coarse mesh. The dielectric-dependent hybrid is PBE0 with its share of exact exchange set to 1 over PBEsol's mean optical permittivity there.", "definitions": "Permittivities are relative and at fixed strain, for one domain with classical ions at 0 K, and have no part from moving walls, hopping defects or carriers. a, b and c are the conventional axes of the ideal perovskite structure, as this cell deforms them. Where it shears them, values along a, b and c are along the three perpendicular directions that lie nearest to them. A mean is a third of the trace. A numerical range is for every force constant being 0.1 eV/Å² stiffer or softer, and a permittivity is given as over a value where a direction that carries a dipole is too flat to resolve. The permittivity between two fields is the change in electric displacement over the change in field, each applied to the relaxed cell. An axis's soft mode is the lowest transverse vibration that gives at least a tenth of the ions' permittivity along it, or else the one that gives most. Where several give about a tenth, a slight change in the forces can change which that is. Even with no strain, a film's plane can split equal vibrations, and so their share. A negative frequency is an imaginary one. A polar distortion is one that allows a polarisation which the ions on their ideal sites wouldn't, and may be only a dopant's off-centring. Shifts are from the nearest ideal sites, less the anions' mean shift. Their polarisation has no part from the electrons, and includes that of the atoms that move around a dopant or vacancy, which isn't ferroelectricity. Space groups hold within 0.012 Å, and coordinations are Hoppe's effective ones. A cell's framework is the bonds of the cations on Ti's sites, up to 1.3 times each one's mean length. The cell counts as its phase while it keeps most of the ideal framework's bonds, gains few others, and keeps roughly its shape, so it may be tilted, distorted, or rebuilt around a dopant.", "known_errors": ["Against measurements, where the first method is judged by marks that were set beforehand. In these checks alone, a cell with any polar distortion counts as having a 1/ε of 0, since none of the measured crystals is ferroelectric.", "1/ε of titanates and KTaO₃ at room temperature, in r²SCAN+rVV10, PBEsol and the LDA: 5 values are off by a mean 46%, 61% and 32%, or with signs −43%, −61% and −12% (mark 20%). That misses. Scored again afterwards, with each polar cell's own permittivity: 5 values are off by a mean 36%, 42% and 32%, or with signs −33%, −41% and −12%.", "1/ε of rutile, titanates and BaZrO₃ under 50 K, in r²SCAN+rVV10, PBEsol and the LDA: 6 values are off by a mean 32%, 49% and 31%, or with signs −27%, −49% and −2.7% (mark 20%). That misses.", "1/ε between undoped oxides or their axes, in r²SCAN+rVV10, PBEsol and the LDA: 20 changes are off by 23%, 24% and 26% of their mean size (mark 50%); the sign is right in 20, 20 and 20 of 20 (mark 80%). That passes. Scored again afterwards, with each polar cell's own permittivity: 20 changes are off by 24%, 26% and 26% of their mean size; the sign is right in 20, 19 and 20 of 20.", "1/ε with doping or alloying, in rutile, perovskites and MgO, where Al in rutile has only a sign, in r²SCAN+rVV10, PBEsol and the LDA: 7 changes are off by 132%, 122% and 136% of their mean size (mark 50%); the sign is right in 8, 5 and 7 of 10 (mark 80%). That misses. Scored again afterwards, with each polar cell's own permittivity: 7 changes are off by 62%, 72% and 63% of their mean size; the sign is right in 8, 6 and 7 of 10.", "Whether a crystal, alloy or strained film is ferroelectric when cold, in r²SCAN+rVV10, PBEsol and the LDA: it's right in 17, 15 and 17 of 19 (mark 80%). That passes.", "Anatase's soft mode under strain, with no measurement on strained rutile, in r²SCAN+rVV10, PBEsol and the LDA: 3 changes are off by 113%, 121% and 62% of their mean size (mark 50%); the sign is right in 3, 3 and 3 of 3 (mark 100%). That misses.", "SrTiO₃'s permittivity between ±1 MV/cm at room temperature, from a fit that is probably extrapolated, and which of two directions in rutile a field lowers more, in r²SCAN+rVV10, PBEsol and the LDA: 1 value is off by 39%, 54% and 17%, or with signs 39%, 54% and 17% (mark 30%); the sign is right in 1, 1 and 1 of 1 (mark 100%). That misses.", "Undoped oxides' soft modes at room temperature, in r²SCAN+rVV10, PBEsol and the LDA: 11 values are off by a mean 17%, 27% and 15%, or with signs −14%, −27% and −9% (mark 15%). That misses.", "Lattice constants from rutile to RuO₂, IrO₂ and SnO₂, in r²SCAN+rVV10, PBEsol and the LDA: 6 changes are off by 10%, 17% and 16% of their mean size (mark 20%); the sign is right in 6, 6 and 6 of 6 (mark 100%). That passes.", "Undoped oxides' lattice constants at room temperature, in r²SCAN+rVV10, PBEsol and the LDA: 12 values are off by a mean 0.2%, 0.3% and 1.2%, or with signs −0.2%, −0.3% and −1.2% (mark 0.5%). That passes.", "Undoped oxides' optical permittivity, which for the first method is PBEsol's on its structure, in r²SCAN+rVV10, PBEsol and the LDA: 7 values are off by a mean 15%, 16% and 15%, or with signs 15%, 16% and 15% (mark 10%). That misses.", "Undoped oxides' gaps, mostly optical ones, in HSE06, the dielectric-dependent hybrid, r²SCAN+rVV10, PBEsol and the LDA: 18 values are off by a mean 8%, 6%, 29%, 42% and 40%, or with signs −2.6%, 3.0%, −29%, −42% and −40% (mark 10%); 11 changes are off by 38%, 20%, 38%, 48% and 43% of their mean size (mark 50%); the sign is right in 10, 11, 10, 9 and 10 of 11 (mark 80%). That passes.", "Undoped SrTiO₃ is slightly ferroelectric here in r²SCAN+rVV10 and PBEsol, but not in the LDA, so a change that undoes this can raise its permittivity. The real crystal isn't polar even when cold, because of its ions' quantum motion, which is left out here.", "A ferroelectric cell's permittivity is that of one frozen domain. So a dopant or strain that makes it more polar can lower it here, and yet raise it at room temperature, by bringing the Curie point nearer. No such permittivity has a check against measurements.", "A finer k-mesh moved a soft mode's force constant by up to 0.1 eV/Å² in rutile, anatase and SrTiO₃, which is about 3% of a permittivity of 100, and 30% of one of 1,000. Equivalent axes can differ by as much. Four cases were repeated whole on finer meshes, which moved their gaps by under 1%.", "In the first 63 repeats in Quantum ESPRESSO, with other potentials, PBEsol's 1/ε differed by a median 3%. Soft crystals differed more: KTaO₃'s permittivity was about 330 here and 2,500 there, and BaO's 109 and 75.", "A doped cell is one arrangement, and not an average over them. So the arrangement, and the cell's shape, can decide the sign of a change, and of a trend with the share.", "The learned potential slightly favours polar forms. Of the first 135 cells that were searched again from another seed, two ended lower, by 1 and 4 meV per formula unit. "], "doubts": ["Some of these results are doubtful; see the notes after them."], "static_permittivity_normal_to_the_film": {"r²SCAN+rVV10": 38.0, "PBEsol": 38.9, "LDA": 43.7}, "static_permittivity_along_a_b_c": {"r²SCAN+rVV10": [82.6, 70.5, 38.0], "PBEsol": [102, 80.2, 38.9], "LDA": [82.4, 71.7, 43.7]}, "mean_static_permittivity": {"r²SCAN+rVV10": 63.7, "PBEsol": 73.6, "LDA": 65.9}, "optical_permittivity_along_a_b_c": {"PBEsol on the r²SCAN+rVV10 structure": [6.15, 6.2, 5.39], "PBEsol": [6.14, 6.2, 5.41], "LDA": [6.26, 6.33, 5.65]}, "normal to the film": {"static_permittivity's_numerical_range": {"r²SCAN+rVV10": [35.2, 43.4], "PBEsol": [36.6, 42.3], "LDA": [42.3, 45.3]}, "permittivity_between_fields_of_±1_MV_per_cm": {"r²SCAN+rVV10": 38.4, "PBEsol": 39.4, "LDA": 44.8}, "polarisation_gained_in_each_field_uC_per_cm2": {"r²SCAN+rVV10": [3.29, 3.32], "PBEsol": [3.35, 3.45], "LDA": [4.15, 3.6]}, "energy_stored_in_each_field_J_per_cm3": {"r²SCAN+rVV10": [1.65, 1.65], "PBEsol": [1.67, 1.75], "LDA": [2.15, 1.77]}}, "soft_mode_along_a_b_c_per_cm": {"r²SCAN+rVV10": [80, 170, 66], "PBEsol": [71, 162, 81], "LDA": [93, 170, 109]}, "its_share_of_the_ions'_permittivity": {"r²SCAN+rVV10": [0.21, 0.21, 0.34], "PBEsol": [0.3, 0.21, 0.4], "LDA": [0.19, 0.11, 0.22]}, "the_cell's_lowest_and_highest_optical_vibration_per_cm": {"PBEsol": [71, 844]}, "gap_eV": {"r²SCAN+rVV10": 2.43, "PBEsol": 2.06, "LDA": 2.09, "HSE06": 3.57, "dielectric-dependent hybrid": 3.57}, "dielectric-dependent_hybrid's_share_of_exact_exchange": 0.169, "space_group": {"r²SCAN+rVV10": "Cmm2, with a polar distortion", "PBEsol": "Cmm2, with a polar distortion", "LDA": "Cmm2, with a polar distortion"}, "a_b_c_A": {"r²SCAN+rVV10": [3.818, 3.818, 4.061], "PBEsol": [3.811, 3.811, 4.058], "LDA": [3.776, 3.776, 3.997]}, "angles_deg": {"r²SCAN+rVV10": [90.0, 90.0, 90.0], "PBEsol": [90.0, 90.0, 90.0], "LDA": [90.0, 90.0, 90.0]}, "volume_per_formula_unit_A3": {"r²SCAN+rVV10": 59.21, "PBEsol": 58.93, "LDA": 56.99}, "mean_polar_shift_of_Ti_along_a_b_c_A": {"r²SCAN+rVV10": [0.0, 0.0, -0.174], "PBEsol": [0.0, 0.0, -0.175], "LDA": [0.0, 0.0, -0.138]}, "polarisation_of_the_ions'_shifts_by_formal_charges_uC_per_cm2": {"r²SCAN+rVV10": 25.7, "PBEsol": 25.9, "LDA": 20.5}, "mean_angle_at_the_anions_that_join_octahedra_deg": {"r²SCAN+rVV10": 171.6, "PBEsol": 170.3, "LDA": 170.1}, "as_a_film": {"normal_along_a_b_c": [0.0, 0.0, 1.0], "electrode's_a_A": {"r²SCAN+rVV10": [3.818], "PBEsol": [3.811], "LDA": [3.776]}, "strain_of_a_that_sets_the_plane_percent": {"r²SCAN+rVV10": [-2.7], "PBEsol": [-2.74], "LDA": [-2.66]}, "mean_stress_in_the_plane_GPa": {"r²SCAN+rVV10": -8.7, "PBEsol": -7.9, "LDA": -9.0}, "energy_over_the_stress-free_cell_meV_per_formula_unit": {"r²SCAN+rVV10": 86.4, "PBEsol": 78.0, "LDA": 87.8}}, "what_explains_them_in_r²SCAN+rVV10": {"by_element": {"Ba": {"mean_bond_A": 2.763, "shortest_bond_A": 2.683, "coordination": 11.5, "largest_shift_A": 0.1, "mean_PBEsol_born_charge_along_a_b_c_e": [2.76, 2.74, 2.83]}, "Sr": {"mean_bond_A": 2.724, "shortest_bond_A": 2.577, "coordination": 11.3, "largest_shift_A": 0.15, "mean_PBEsol_born_charge_along_a_b_c_e": [2.54, 2.55, 2.66]}, "Ti": {"mean_bond_A": 1.917, "shortest_bond_A": 1.833, "coordination": 5.4, "largest_shift_A": 0.2, "mean_PBEsol_born_charge_along_a_b_c_e": [7.07, 7.18, 5.41]}, "O": {"largest_shift_A": 0.15, "mean_PBEsol_born_charge_along_a_b_c_e": [-3.22, -3.26, -2.71]}}, "framework's_bonds": {"ideal": 24, "lost": 0, "new": 0}, "valence_edge": {"over_the_mean_potential_at_the_oxygen_cores_eV": 122.3, "elements'_shares": {"O": 0.98}}, "conduction_edge": {"over_the_mean_potential_at_the_oxygen_cores_eV": 124.74, "elements'_shares": {"Ti": 0.95}}}, "changes": {"from": "perovskite SrTiO₃ with 1 Ba for Sr in 4 formula units, as a (001) film at 0% biaxial strain", "1000 over the static permittivity normal to the film": {"r²SCAN+rVV10": 22.3, "PBEsol": 20.9, "LDA": 21.1, "methods_agree_on_the_sign": "yes"}, "1000 over the mean static permittivity": {"r²SCAN+rVV10": 11.1, "PBEsol": 8.3, "LDA": 13.0, "methods_agree_on_the_sign": "yes"}, "the permittivity between fields of ±1 MV/cm normal to the film": {"r²SCAN+rVV10": -214.6, "PBEsol": -227.6, "LDA": -191.2, "methods_agree_on_the_sign": "yes"}, "the gap, in eV": {"r²SCAN+rVV10": 0.03, "PBEsol": 0.03, "LDA": 0.19, "HSE06": 0.06, "dielectric-dependent hybrid": 0.12, "methods_agree_on_the_sign": "yes"}}, "r²SCAN+rVV10_structure": {"cell_A": [[3.818, 3.818, 0.0], [3.818, -3.818, 0.0], [0.0, 0.0, -8.123]], "fractional_positions": {"Ba": "0.0000 0.0000 0.5050", "Sr": "0.0000 0.0000 0.0090; 0.5000 0.5000 0.5105; 0.5000 0.5000 0.0090", "Ti": "0.0000 0.5000 0.7675; 0.0000 0.5000 0.2604; 0.5000 0.0000 0.7675; 0.5000 0.0000 0.2604", "O": "0.0000 0.5000 0.4893; 0.0000 0.5000 0.9932; 0.2353 0.2353 0.7502; 0.5000 0.0000 0.4893; 0.2671 0.2671 0.2406; 0.5000 0.0000 0.9932; 0.2690 0.7310 0.7455; 0.2352 0.7648 0.2365; 0.7310 0.2690 0.7455; 0.7647 0.7647 0.7502; 0.7648 0.2352 0.2365; 0.7329 0.7329 0.2406"}}, "notes_on_the_results": {"doubts": ["The dopants have one of several orientations to the film, the same at every strain. In the stress-free cell, PBEsol's permittivity is 383 normal to this plane, and 145 to 383 over the planes that are equivalent without dopants or distortions.", "In r²SCAN+rVV10, PBEsol and the LDA the cell is polar, so its permittivity may be a frozen ferroelectric's, and far from that at room temperature."]}, "run_times": ["a search with the learned potential PET-MAD, 3 runs (20 atoms): 65 to 78 s each on 16 vCPUs (AMD EPYC, Intel Xeon).", "PBEsol relaxation in VASP, 6 runs (20 atoms): 261 to 688 s each on 16 vCPUs (AMD EPYC).", "PBEsol forces on displaced atoms in VASP, 7 runs (20 atoms): 607 to 1,272 s each on 16 vCPUs (AMD EPYC, Intel Xeon).", "r²SCAN+rVV10 relaxation in VASP, 3 runs (20 atoms): 820 to 1,562 s each on 16 vCPUs (Intel Xeon).", "PBEsol permittivity and Born charges by perturbation theory in VASP, 3 runs (20 atoms): 733 to 1,253 s each on 16 vCPUs (AMD EPYC, Intel Xeon).", "r²SCAN+rVV10 forces on displaced atoms in VASP, 7 runs (20 atoms): 598 to 1,077 s each on 16 vCPUs (AMD EPYC, Intel Xeon).", "r²SCAN+rVV10 relaxation under constant forces in VASP, 2 runs (20 atoms): 840 to 1,381 s each on 16 vCPUs (Intel Xeon).", "r²SCAN+rVV10 levels on a fine mesh in VASP (20 atoms): 244 s on 16 vCPUs (Intel Xeon).", "PBEsol relaxation under constant forces in VASP, 2 runs (20 atoms): 237 to 264 s each on 16 vCPUs (AMD EPYC, Intel Xeon).", "PBEsol levels on a fine mesh in VASP, 3 runs (20 atoms): 182 to 232 s each on 16 vCPUs (AMD EPYC).", "LDA relaxation in VASP, 3 runs (20 atoms): 377 to 1,064 s each on 16 vCPUs (AMD EPYC).", "LDA forces on displaced atoms in VASP, 3 runs (20 atoms): 157 to 744 s each on 16 vCPUs (AMD EPYC, Intel Xeon).", "LDA permittivity and Born charges by perturbation theory in VASP (20 atoms): 625 s on 16 vCPUs (AMD EPYC).", "LDA relaxation under constant forces in VASP, 2 runs (20 atoms): 188 to 236 s each on 16 vCPUs (AMD EPYC).", "LDA levels on a fine mesh in VASP (20 atoms): 214 s on 16 vCPUs (AMD EPYC).", "HSE06 single point in VASP, 2 runs (20 atoms): 311 to 501 s each on 32 vCPUs (AMD EPYC, Intel Xeon).", "dielectric-dependent hybrid single point in VASP (20 atoms): 422 s on 32 vCPUs (AMD EPYC)."]}